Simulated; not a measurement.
{"material": "amorphous Nb₁O₁.₅₂N₀.₆₅ on Ge", "family": "amorphous insulators on silicon, germanium and other cubic channels", "design": {"channel": "Ge", "host": "Nb", "guest": null, "share": 0.1, "nitrogen": 0.3}, "what": "band alignment of amorphous Nb₁O₁.₅₂N₀.₆₅ and Ge(001), as the mean of 10 stacks", "method": "A stack is periodic, with two abrupt interfaces on Ge(001), and has no native oxide, interlayer, hydrogen or fixed charge. The insulator has just enough extra anions to take the electrons of the faces' cut bonds. The insulator was melted and quenched between the faces by the learned potential PET-MAD, with every mass set to 25 u, under restraints that keep the channel whole, its back bonds free of anions, the anions apart and the film unpolarised. Then r²SCAN relaxed it for up to about eight steps at one k-point, with the channel's inner planes held, and lined up the two sides by the potentials at their atoms. The insulator's edges are medians over 6 cells of the glass alone, which PET-MAD quenched and r²SCAN relaxed. They are from PBE0 with 1/ε∞ of exact exchange, in one snapshot of PET-MAD's zero-point and 300 K vibrations. The channel's edges are HSE06's at r²SCAN's lattice, with the valence edge raised as spin–orbit coupling raises r²SCAN's. The code is our DFT code, but for the channel's lattice and spin–orbit shift and the glass's ε∞, which are VASP's. The optical permittivity is from r²SCAN in VASP.", "check_against_measurements": {"summary": "This method failed its check, against internal photoemission from one group on 12 channels and photoemission from seven groups on silicon. Between channels, a change in the insulator's conduction edge over the channel's valence edge was 0.68 eV off (root mean square), where 0.5 was allowed and predicting no change gives 0.70. A change of insulator was 0.69 eV off for electrons, against 0.64, and 0.87 for holes, against 0.92. Without silica, both were about twice as far off as predicting no change. Against internal photoemission, the conduction edges of insulators other than silica lay 0.5 eV too low on silicon, on average, and 0.5 eV too high on germanium. Barriers for holes were 0.7 eV too high on average, and Al₂O₃'s and HfO₂'s on silicon 0.9 to 2.3 eV too high. Nine of the alloy channels weren't compared, SiGe among them. The channel's gap, which the barrier for electrons subtracts, is unchecked, as are the density, the permittivity and the bonds.", "properties": {}}, "caveats": ["The potential feels no long-range field, and it sets where the ions near the interface end up, and so the interface's dipole. Melting eight pairs again in r²SCAN moved their mean barriers by up to 0.7 eV, and the standard errors leave that out.", "A stack has a gap if r²SCAN gives it over 0.3 eV at its one k-point. The others are averaged in, and the mean is unsound if they are the majority.", "By our own rule, a cell is partly crystallised if its cations' strongest Bragg peak is over half a perfect crystal's. Glassy ones have 0.15 to 0.4 of it, and some lie between.", "The hybrid's gaps of these glasses can miss those of real films by about 2 eV either way. Silica's is 9.9 eV against a measured 8.9 (Afanas'ev and Stesmans, 2000)."], "percent_of_stacks_with_a_gap": 90.0, "channel_gap_ev": 0.618, "values": {"electron_barrier_ev": 0.713, "hole_barrier_ev": 2.273, "insulator_gap_ev": 3.604}, "standard_errors_of_sampling": {"electron_barrier_ev": 0.075, "hole_barrier_ev": 0.09, "insulator_gap_ev": 0.08}, "standard_deviation_between_stacks_ev": 0.204, "with_the_glass_edges_from": {"r2scan": {"electron_barrier_ev": 0.277, "hole_barrier_ev": 1.764}, "hse06": {"electron_barrier_ev": 0.568, "hole_barrier_ev": 2.253}, "dielectric_dependent_pbe0_at_rest": {"electron_barrier_ev": 0.752, "hole_barrier_ev": 2.359}}, "partly_crystallised_but_counted_with_the_rest": {"stacks": "0 of 10", "cells_of_the_glass": "0 of 6"}, "definitions": "The barrier for holes is the channel's valence edge less the insulator's, and that for electrons is the insulator's conduction edge less the channel's. By our own rule, the glass's valence edge passes over one filled level for every 20 anions, which in oxides usually puts it 0.2 to 0.7 eV under the highest, and with nitrogen can put it further. Its conduction edge passes over up to as many empty levels that are spread over fewer than ten atoms.", "run_times": ["r²SCAN and HSE06 on the channel's crystal in our DFT code (8 atoms): 44 s on 16 vCPUs (Intel Xeon).", "melt, quench and vibrations of the glass with PET-MAD, 6 runs (102 atoms): 967 to 1,585 s each on 4 vCPUs (AMD EPYC, Intel Xeon).", "r²SCAN relaxation of the glass in our DFT code, 6 runs (102 atoms): 136 to 446 s each on 16 vCPUs (AMD EPYC).", "levels of the glass in our DFT code, once with HSE06 and twice with dielectric-dependent PBE0, 6 runs (102 atoms): 248 to 392 s each on 16 vCPUs (AMD EPYC).", "melt and quench of the insulator on the channel with PET-MAD, 10 runs (229 atoms): 573 to 1,327 s each on 16 vCPUs (AMD EPYC, Intel Xeon).", "r²SCAN relaxation of the stack in our DFT code, 10 runs (229 atoms): 248 to 500 s each on 16 vCPUs (AMD EPYC)."]}